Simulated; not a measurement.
{"formula": "TiO2", "space_group": "I4_1/amd", "property": "refractive index and optical absorption", "method": {"name": "r²SCAN by independent particles, moved to HSE06's gap, without excitons, local fields, phonons or spin–orbit coupling", "program": "dft", "known_error": "In our tests on 54 crystals with direct gaps over 1.2 eV, it missed the refractive index measured below the gap by 3% on average, while Abbe numbers were about a quarter too high, and absorption near the edge was often only half the measured."}, "notes": ["The onsets share the error of HSE06's gap. In our tests on 25 oxides of early transition metals to which it gave 2 to 4 eV, HSE06 missed the measured gap, mostly an edge of absorption, by 0.4 eV on average, and was usually too wide.", "Coordinates of k are in the reciprocal axes of the conventional cell.", "The remaining notes are on the crystal's structure and ground state.", "The gap in r²SCAN is typically 20 to 30% too narrow, by our tests."], "values": {"refractive_index_at_long_wavelengths": 2.3, "electronic_permittivity": 5.28, "refractive_index_at_589_nm": 2.39, "refractive_index_at_589_nm_by_polarisation": {"across c": 2.41, "along c": 2.36}, "birefringence_at_long_wavelengths": 0.039, "birefringence_at_589_nm": 0.054, "abbe_number": 19, "onset_of_direct_absorption_at_1_per_μm_eV": 3.99, "onset_above_band_gap_eV": 0.35, "onset_of_direct_absorption_at_10_per_μm_eV": 4.13, "direct_absorption_at_589_nm_per_μm": 0, "efficiency_of_an_ideal_solar_cell_0.5_μm_thick_by_direct_absorption_percent": 0.0}, "measured": ["The measured optical gap is 3.2 eV, the edge, not the first allowed direct transition, at room temperature, by optical absorption, taken here to be of the form with space group I4_1/amd (quoted by Chiodo et al., arXiv:1003.6010, 2010).", "The measured electronic permittivity is 5.41, along c (quoted by Arrigoni and Madsen, arXiv:1912.07260, 2019).", "The measured electronic permittivity is 5.82, in the basal plane (quoted by Arrigoni and Madsen, arXiv:1912.07260, 2019).", "The measured refractive index is 2.49, for visible light polarised along c (quoted by Fleischer et al., U.S. Geological Survey Bulletin 1627, 1984).", "The measured refractive index is 2.56, for visible light polarised in the basal plane (quoted by Fleischer et al., U.S. Geological Survey Bulletin 1627, 1984).", "A measured optical gap includes the effect of vibrations, which usually narrow it, by as much as 1 eV in the widest gaps. The exciton's binding lowers it too, and only some calculations include that. It can lie above a calculated one where the gap is indirect or forbidden, or where it is read from a Tauc plot, which depends on the kind of transition that is assumed.", "An index that is measured with visible or near-infrared light lies above its long-wavelength limit, and the more so the nearer the light is to the gap.", "Measured: electronic permittivity 6.25 (anatase, at 600 nm).", "Measured: electronic permittivity 6.25 (anatase, single crystal, from square of refractive index).", "Measured: refractive index 2.6 (anatase, at 589 nm, natural mineral).", "Measured: refractive index 2.561 (anatase, single crystal, at 589 nm, in the basal plane, natural mineral, value varies).", "Measured: refractive index 2.493 (anatase (octahedrite), single crystal, at 589 nm, along c, 298 K).", "Measured: refractive index 2.554 (anatase, at 589 nm).", "Measured: refractive index 2.6 (anatase, at 589 nm, in the basal plane).", "Measured: refractive index 2.5 (anatase, at 589 nm, along c).", "Measured: refractive index 2.56 (anatase, single crystal, at 589 nm, natural mineral).", "Measured: refractive index 2.5683 (anatase, single crystal, at 579 nm, in the basal plane, 298 K).", "Measured: size of the birefringence 0.073 (anatase, at 589 nm, uniaxial negative).", "Measured: size of the birefringence 0.073 (anatase, at 589 nm)."], "structure": {"origin_choice": 2, "cell": {"a": 3.778, "c": 9.584}, "sites": [["Ti", "4a", 0, 0.75, 0.125], ["O", "8e", 0, 0.25, 0.0823]], "relaxed_in": "r²SCAN", "starting_structure": "a measured one from the Crystallography Open Database"}, "ground_state": {"method": "r²SCAN", "program": "dft", "energy_above_hull_meV_per_atom": 0, "magnetic_order": "none"}, "notes_on_the_results": {"notes": ["Every transition is moved up by 1.12 eV, which makes the least direct gap 3.99 eV, as in HSE06. The band gap in HSE06 is 3.64 eV, and without phonons nothing is absorbed between the two.", "The transition across r²SCAN's least direct gap, at a point near k = (0, 0, 0.56), is allowed: its Kane energy 2|p|²/m is 2.0 eV, as a mean over polarisations (3.1 across c and 0.00 along c). That is summed over the 2 transitions within about 0.03 eV of the lowest.", "Some polarisation reaches 1 per μm at 3.99 eV, and at 4.60 eV all of them do, a spread of 0.62 eV. By axis, it is first reached at 3.99 eV across c and 4.60 eV along c.", "Up to 11 eV, the mean ε₂, smoothed, has peaks of 9.6 at 5.7 eV, 8.3 at 8.8 eV and 4.0 at 10.6 eV."]}, "run_times": {"this_property": ["HSE06 single point with band energies (6 atoms, 147 k-points, bands at 3 k-points): 5.0 min on 16 vCPUs (AMD EPYC).", "r²SCAN single point with independent-particle optics, 2 runs (6 atoms, 243 k-points): 11 s (1 k-point for the optics, 20 empty bands) and 41 s (27 empty bands) on 4 vCPUs (Intel Xeon).", "Together these used 83 vCPU-minutes."]}}